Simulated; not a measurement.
{"formula": "Cd2GeP4", "space_group": "Pnma", "property": "point defect", "of": {"defect": "S on P's site", "site": ["P", "4c", 0.0992, 0.25, 0.9621]}, "method": {"name": "DD-RSH-CAM supercell at one k-point, with the atoms held where r²SCAN left them after a search in PBEsol, and corrected for its size", "program": "VASP 6.6.1, with our DFT code for the band gap and the permittivities, and pydefect 0.10.1 for the correction", "known_error": "Seventeen donors' levels were 0.19 eV from measured ones on average, but the six deeper than 0.1 eV were 0.4 off and the worst 1.7."}, "notes": ["Only the nearest neighbours are listed, so longer bonds may be left out.", "A shallow level's depth isn't the hybrid's own, since the model takes its mass and permittivity from the study in r²SCAN."], "values": {"host_band_gap_eV": 1.26, "stable_charges": [1, 0], "transition_levels": [{"charges": "+1/0", "above_valence_band_eV": 1.24, "below_conduction_band_eV": 0.02, "kind": "shallow donor"}]}, "structure": {"cell": {"a": 7.056, "b": 7.043, "c": 12.35}, "sites": [["Cd", "8d", 0.0914, 0.0185, 0.1331], ["Ge", "4c", 0.418, 0.25, 0.9206], ["P", "4c", 0.0959, 0.25, 0.4168], ["P", "4c", 0.0992, 0.25, 0.9621], ["P", "8d", 0.0433, 0.5151, 0.6708]], "relaxed_in": "r²SCAN", "starting_structure": "a guess, made by putting other elements into another crystal's structure, and relaxing or resizing it with learned potentials"}, "ground_state": {"method": "r²SCAN", "program": "our DFT code", "energy_above_hull_meV_per_atom": 31, "magnetic_order": "none"}, "notes_on_the_results": {"notes": ["Charges from +1 to −1 were calculated, in a supercell of 56 atoms whose images lie 10.0 Å apart. There, at one mean-value k-point, away from Γ, VASP relaxed 13 defect structures with PBEsol, and then, with r²SCAN, the best at each charge that the defect held. A relaxation stops, often at its first step in the second functional, once it is predicted to gain under 4 meV more in the first or 8 meV in the second, and that gain is counted. One that runs out of steps may have up to 50 meV left. The size correction (after Kumagai and Oba) uses a static permittivity of 13.5 to 15.4 by axis. Of three sites it is on the one that is lowest at a charge of +1, by 0.54 and 0.98 eV in PBEsol. Its other charges were started only there, and on another site its levels may differ.", "VASP then ran DD-RSH-CAM on three of the defect's structures and on the perfect cell, with the atoms held. Those are the states that were stable in r²SCAN or might become so, and the hybrid hasn't tested any other charge. The valence-band top is the perfect cell's highest level, moved by r²SCAN's step from its k-point to the true top, and the gap of 1.3 eV is DD-RSH-CAM's by our DFT code. DD-RSH-CAM's share of exact exchange falls from 100% at short range to 9% at long range, which is the inverse of the crystal's electronic permittivity, and is half way between at 0.4 Å.", "As the Fermi level rises through the gap, the defect's charge goes from +1 to 0. (+1/0) is shallow: no deeper state of its electron was found, and a hydrogen-like model with a calculated band mass of 0.37 free-electron masses binds it by roughly 0.024 eV. No negative state was found to be stable in the gap (though the crossing (+1/−1) lies only 0.04 eV inside the conduction band).", "Counting from the valence-band top, the study from r²SCAN's energies, in HSE06's gap of 1.3 eV, has (+1/−1) at 1.21 eV. That puts (+1/−1) 0.06 eV below HSE06's conduction-band bottom.", "At a charge of +1, it has 1 Ge at 2.30 Å and 4 Cd at 2.72 to 2.81 Å, where P had 1 Ge at 2.31 Å and 4 Cd at 2.60 to 2.67 Å.", "The remaining notes are on the crystal's structure and ground state.", "At its size, the gap in r²SCAN is typically 20 to 40% too narrow, by our tests, and can be under half the real one."]}, "run_times": {"this_property": ["Our DFT code, r²SCAN DFPT permittivity and Born charges with their ground state (28 atoms, 48 k-points, 320-point k-mesh for the density and further k-points of its own for the field's response): 7.1 min on 16 vCPUs (AMD EPYC).", "Our DFT code, RPA@r²SCAN dielectric matrix at one q-point with its ground state (28 atoms, 2 k-points, 2,561 empty bands, 100 eV screening cutoff): 3.1 min on 16 vCPUs (AMD EPYC).", "Our DFT code, DD-RSH-CAM single point (28 atoms, 24 k-points): 3.2 min on 32 vCPUs (AMD EPYC).", "Our DFT code, DD-RSH-CAM's screened stand-in single point with band energies (28 atoms, 24 k-points, bands at 6 k-points): 5.1 min on 32 vCPUs (AMD EPYC).", "Our DFT code, r²SCAN single point (28 atoms, 18 k-points): 19 s on 4 vCPUs (AMD EPYC).", "Our DFT code, HSE06 single point with band energies (28 atoms, 24 k-points, bands at 6 k-points): 4.4 min on 32 vCPUs (AMD EPYC).", "Our DFT code, r²SCAN single point with band energies (28 atoms, 32 k-points, bands at 4 k-points): 36 s on 4 vCPUs (AMD EPYC).", "Our DFT code, r²SCAN DFPT Γ-point phonons, permittivity and Born charges with their ground state (28 atoms, 48 k-points, 320-point k-mesh for the density and further k-points of its own for the field's response): 7.6 min on 16 vCPUs (AMD EPYC).", "pydefect, finite-size charge corrections, 14 runs: 2 s each on 4 vCPUs (Intel Xeon), summing to 28 s.", "Its runs, timed or not, include those on the perfect crystal, and the semilocal search for the defect's structures."]}}